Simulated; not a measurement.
{"property": "core-level binding energies and their shifts (XPS)", "surface": "bare Ru(0001)", "species": "Hthd (2,2,6,6-tetramethyl-3,5-heptanedione (enol)), adsorbed whole. 2 of its O are each bonded to 1 Ru of the surface; 3 of its C are each bonded to 1 Ru of the surface; 1 of its H is bonded to 1 Ru of the surface.", "structure_from": "r²SCAN+rVV10 in our DFT code relaxed it, after a search with a learned potential. It's the lowest structure found in which the adsorbate stays whole, and its reactions, which may lead lower, weren't searched for. In that functional it lies at -2.46 eV from the clean slab and the free adsorbate.", "series": ["Core levels after adsorption of the β-diketones on bare Ru(0001), changing the end groups", "Core levels after adsorption of Hthd on the close-packed faces of bare metals, changing the metal", "Core levels after adsorption of Hthd on the metals, nitrides and oxides that meet in selective deposition, changing the surface", "Core levels after adsorption of Hthd on Ru(0001), changing how the surface is ended"], "slab": "The slab was cut from the bulk crystal, with 4 atomic layers. The lowest 2 are held at the bulk's places. Its pattern was then repeated in a wider cell. Here its cell has 100 Ru, 11 C, 2 O and 20 H in all, on 1.57 nm², which makes 0.63 of the added species per nm².", "definition": "A binding energy is the energy that takes one electron out of that atom's core shell, with the other electrons relaxed and the nuclei held, as in the main line of an X-ray photoelectron spectrum (XPS). It counts from the Fermi level. For a shift from a gas, the clean face's work function is added. A shift is this line less the other, so that a positive one is a higher binding energy. Its initial-state part is the change in the depth of the shell's Kohn–Sham level without a hole, and its final-state part is the rest, which is negative where the hole is better screened. Satellites, multiplets and vibrations are left out.", "method": "Plane-wave PAW DFT in VASP 6.6.1, in r²SCAN, RPBE and PBEsol, all on that one structure, with a cutoff of 450 eV, real-space projectors, Gaussian smearing of 0.15 eV, a shifted 3×3 mesh, and the Coulomb kernel cut off across the vacuum. The PAW files are Ru, C, O and H. Each energy is the difference of two self-consistent total energies, with and without the hole (ΔSCF). The hole is spherical and has no spin, and the rest of the core is frozen. The runs have no spin. The electron goes to the Fermi level. Our own classical correction, for a charge and its mirror image with the calculated dipole, takes out the repulsion of the hole's periodic images. Charges are Bader's, from critic2, and count the hole's own. They're only a rough guide to a shift, since a hole makes its atom's basin swell, and the border between two atoms of one element moves easily. So a species' gain of Bader electrons overstates what the hole draws from the slab, most of all where its atom is bonded to the surface. A bond here is a distance within about 0.4 Å of the sum of two covalent radii.", "scale": "The calculation gives only differences, so each functional is made to match one measured line of each element, which no shift depends on: O 1s at 539.9 eV in H2O gas (as given by Ozaki et al., 2016); C 1s at 290.84 eV in CH4 gas (as given by Wang and Chong, 2025); Ru 3d5/2 at 280 eV from the Fermi level in ruthenium (as given by the X-Ray Data Booklet).", "known_errors": "Our lab check was on faces of metals, clean and with atoms or small molecules. r²SCAN missed 19 measured shifts of the substrate's own top atoms by 0.07 eV on average, or 20% of their mean size (RPBE by 0.06 eV and PBEsol by 0.06 eV), and by 0.1 at most, and had the right sign in 15 of the 15 of 0.2 eV or more. It missed 34 binding energies by 0.20 eV on average, or 0.05% (RPBE by 0.26 eV and PBEsol by 0.27 eV), and by 0.7 at most. In a change of those from one species or surface to another it missed by 0.29 eV, or 23% of the changes' mean size. That met our own marks. It had no case like this one, with such a species on this sort of substrate, so these values' errors may be larger. On the molecules by which we chose the PAW files, r²SCAN's shifts differed on average from those of all-electron PySCF, whose whole core relaxes, by 0.03 eV for O (2%; 8 molecules; 0.05 eV in the final-state part alone), 0.05 eV for C (1%; 10 molecules; 0.03 eV in the final-state part alone) and 0.34 eV for Ru (5%; 3 molecules; 0.07 eV in the final-state part alone). In tests on Al, Cu or Ru, a line moved by 0.02 eV on average and 0.07 at most with the holes twice as far apart, at the same coverage (6 holes, in PBEsol); by 0.01 eV on average and 0.02 at most with a finer k-mesh (6 holes, in PBEsol); by 0.04 eV on average and 0.14 at most with a cutoff of 600 eV and exact projectors (6 holes, in r²SCAN). At the top of a tall species the holes' distance moved one by 0.11 eV. No thicker slab of a metal was tested. No shift of a surface species from a free molecule was checked against measurements, and such a one also has the error of the face's vacuum level. The lines are for this coverage, and include the field of the species in the other cells. In three PBEsol tests outside metals, a quarter of the coverage moved a line by 0.14 to 0.37 eV, or 14 to 27% of the species' change to the vacuum level. A line also depends on its structure: bonds 0.02 Å shorter moved one molecule's Hf 4f by 0.22 eV.", "substrate": {"about": "Its own lines are of a hole in a supercell of 96 atoms of the bulk crystal, at the slab's calculated lattice. The scales' crystals have lattices of their own, so even a pure metal's line can differ a little from the one that sets its scale.", "binding_energy_eV": {"Ru 3d5/2": {"r²SCAN": 279.99, "RPBE": 280.0, "PBEsol": 279.99}}, "clean_face's_work_function_eV": {"r²SCAN": 5.05, "RPBE": 4.87, "PBEsol": 5.17}, "work_function_with_the_species_in_r²SCAN_eV": 4.06}, "lines": [{"line": "O 1s", "atom": "O1", "which_is": "O in Hthd, bonded to C, and to Ru of the surface", "atoms_like_it_with_itself": 1, "bond_lengths_ang": {"C": [1.39], "surface Ru": [2.03]}, "hydrogen_bonds": ["accepted from O, 1.51 Å from the H"], "height_over_the_clean_face's_outermost_heavy_atom_ang": 2.0, "binding_energy_eV": {"r²SCAN": 530.51, "RPBE": 530.55, "PBEsol": 530.74}, "shifts": [{"from": "free Hthd's O bonded to C", "eV": {"RPBE": -1.43, "PBEsol": -1.17}, "initial-state_part_in_r²SCAN_eV": 1.38, "final-state_part_in_r²SCAN_eV": -2.79}], "in_r²SCAN": {"bader_charge_without_and_with_the_hole_e": [-1.1, -0.72], "species'_gain_of_bader_electrons_with_the_hole": 0.72, "correction_for_the_hole's_images_already_included_eV": 0.0}}, {"line": "C 1s", "atom": "C2", "which_is": "C in Hthd, bonded to O and 2 C, and to Ru of the surface", "atoms_like_it_with_itself": 2, "bond_lengths_ang": {"O": [1.39], "C": [1.47, 1.55], "surface Ru": [2.26]}, "height_over_the_clean_face's_outermost_heavy_atom_ang": 2.1, "binding_energy_eV": {"r²SCAN": 284.95, "RPBE": 284.99, "PBEsol": 285.14}, "shifts": [{"from": "free Hthd's C bonded to O and 2 C (the mean of 2 such atoms, at 292.26 eV in r²SCAN, which lie from 292.21 to 292.31)", "eV": {"r²SCAN": -2.26, "RPBE": -2.17, "PBEsol": -1.95}, "initial-state_part_in_r²SCAN_eV": 0.77, "final-state_part_in_r²SCAN_eV": -3.03}], "in_r²SCAN": {"bader_charge_without_and_with_the_hole_e": [0.45, -0.53], "species'_gain_of_bader_electrons_with_the_hole": 0.9, "range_of_the_like_atoms'_initial-state_shifts_from_this_one_eV": [0.0, 0.28], "correction_for_the_hole's_images_already_included_eV": 0.0}}, {"line": "O 1s", "atom": "O3", "which_is": "O in Hthd, bonded to H and C, and to Ru of the surface", "atoms_like_it_with_itself": 1, "bond_lengths_ang": {"H": [1.02], "C": [1.43], "surface Ru": [2.31]}, "hydrogen_bonds": ["donated to O, 1.51 Å from the H"], "height_over_the_clean_face's_outermost_heavy_atom_ang": 2.2, "binding_energy_eV": {"r²SCAN": 531.98, "RPBE": 531.97, "PBEsol": 532.07}, "shifts": [{"from": "free Hthd's O bonded to H and C", "eV": {"r²SCAN": -1.28, "RPBE": -1.33, "PBEsol": -1.09}, "initial-state_part_in_r²SCAN_eV": 1.43, "final-state_part_in_r²SCAN_eV": -2.71}], "in_r²SCAN": {"bader_charge_without_and_with_the_hole_e": [-1.18, -0.77], "species'_gain_of_bader_electrons_with_the_hole": 0.68, "correction_for_the_hole's_images_already_included_eV": 0.0}}, {"line": "C 1s", "atom": "C4", "which_is": "C in Hthd, bonded to H and 2 C, and to Ru of the surface", "atoms_like_it_with_itself": 1, "bond_lengths_ang": {"H": [1.09], "C": [1.45, 1.47], "surface Ru": [2.28]}, "height_over_the_clean_face's_outermost_heavy_atom_ang": 2.1, "binding_energy_eV": {"r²SCAN": 284.19, "RPBE": 284.21, "PBEsol": 284.33}, "shifts": [{"from": "free Hthd's C bonded to H and 2 C", "eV": {"r²SCAN": -0.48, "RPBE": -0.53, "PBEsol": -0.32}, "initial-state_part_in_r²SCAN_eV": 2.28, "final-state_part_in_r²SCAN_eV": -2.76}], "in_r²SCAN": {"bader_charge_without_and_with_the_hole_e": [-0.19, -1.16], "species'_gain_of_bader_electrons_with_the_hole": 0.86, "correction_for_the_hole's_images_already_included_eV": 0.0}}, {"line": "C 1s", "atom": "C5", "which_is": "C in Hthd, bonded to 3 H and C", "atoms_like_it_with_itself": 6, "bond_lengths_ang": {"H": [1.09, 1.09, 1.12], "C": [1.53]}, "height_over_the_clean_face's_outermost_heavy_atom_ang": 3.0, "binding_energy_eV": {"r²SCAN": 283.99, "RPBE": 284.0, "PBEsol": 283.93}, "shifts": [{"from": "free Hthd's C bonded to 3 H and C (the mean of 6 such atoms, at 290.37 eV in r²SCAN, which lie from 290.15 to 290.46)", "eV": {"r²SCAN": -1.33, "RPBE": -1.44, "PBEsol": -1.29}, "initial-state_part_in_r²SCAN_eV": 1.1, "final-state_part_in_r²SCAN_eV": -2.43}], "in_r²SCAN": {"bader_charge_without_and_with_the_hole_e": [-0.05, -1.11], "species'_gain_of_bader_electrons_with_the_hole": 0.51, "range_of_the_like_atoms'_initial-state_shifts_from_this_one_eV": [-0.16, 0.44], "correction_for_the_hole's_images_already_included_eV": -0.03}}, {"line": "C 1s", "atom": "C6", "which_is": "C in Hthd, bonded to 4 C", "atoms_like_it_with_itself": 1, "bond_lengths_ang": {"C": [1.52, 1.53, 1.54, 1.55]}, "height_over_the_clean_face's_outermost_heavy_atom_ang": 3.2, "binding_energy_eV": {"r²SCAN": 284.87, "RPBE": 284.9, "PBEsol": 284.95}, "shifts": [{"from": "free Hthd's C bonded to 4 C (the one at 290.72 eV in r²SCAN, 1.53, 1.53, 1.54 and 1.54 Å from its heavy neighbours)", "eV": {"r²SCAN": -0.81, "RPBE": -0.88, "PBEsol": -0.73}, "initial-state_part_in_r²SCAN_eV": 1.15, "final-state_part_in_r²SCAN_eV": -1.96}], "in_r²SCAN": {"bader_charge_without_and_with_the_hole_e": [0.09, -0.96], "species'_gain_of_bader_electrons_with_the_hole": 0.61, "correction_for_the_hole's_images_already_included_eV": -0.04}}, {"line": "C 1s", "atom": "C7", "which_is": "C in Hthd, bonded to 4 C", "atoms_like_it_with_itself": 1, "bond_lengths_ang": {"C": [1.52, 1.52, 1.54, 1.54]}, "height_over_the_clean_face's_outermost_heavy_atom_ang": 3.1, "binding_energy_eV": {"r²SCAN": 285.24, "RPBE": 285.26, "PBEsol": 285.3}, "shifts": [{"from": "free Hthd's C bonded to 4 C (the one at 290.98 eV in r²SCAN, 1.51, 1.53, 1.54 and 1.54 Å from its heavy neighbours)", "eV": {"r²SCAN": -0.69, "RPBE": -0.79, "PBEsol": -0.63}, "initial-state_part_in_r²SCAN_eV": 1.3, "final-state_part_in_r²SCAN_eV": -1.99}], "in_r²SCAN": {"bader_charge_without_and_with_the_hole_e": [0.11, -0.98], "species'_gain_of_bader_electrons_with_the_hole": 0.6, "correction_for_the_hole's_images_already_included_eV": -0.03}}, {"line": "Ru 3d5/2", "atom": "Ru8", "which_is": "surface Ru bonded to 9 Ru, and to 2 C of the species", "atoms_like_it_with_itself": 1, "bond_lengths_ang": {"Ru": "2.62 to 2.86", "species C": [2.14, 2.28]}, "height_over_the_clean_face's_outermost_heavy_atom_ang": 0.1, "binding_energy_eV": {"r²SCAN": 279.68, "RPBE": 279.7, "PBEsol": 279.71}, "shifts": [{"from": "the substrate's own line", "eV": {"r²SCAN": -0.32, "RPBE": -0.29, "PBEsol": -0.29}, "initial-state_part_in_r²SCAN_eV": -0.35, "final-state_part_in_r²SCAN_eV": 0.03}], "in_r²SCAN": {"bader_charge_without_and_with_the_hole_e": [0.08, -0.22], "correction_for_the_hole's_images_already_included_eV": 0.0}}, {"line": "Ru 3d5/2", "atom": "Ru9", "which_is": "surface Ru bonded to H and 9 Ru", "atoms_like_it_with_itself": 1, "bond_lengths_ang": {"H": [2.02], "Ru": "2.56 to 2.74"}, "height_over_the_clean_face's_outermost_heavy_atom_ang": 0.0, "binding_energy_eV": {"r²SCAN": 279.62, "RPBE": 279.63, "PBEsol": 279.66}, "shifts": [{"from": "the substrate's own line", "eV": {"r²SCAN": -0.37, "RPBE": -0.37, "PBEsol": -0.33}, "initial-state_part_in_r²SCAN_eV": -0.31, "final-state_part_in_r²SCAN_eV": -0.06}], "in_r²SCAN": {"bader_charge_without_and_with_the_hole_e": [0.02, -0.26], "correction_for_the_hole's_images_already_included_eV": 0.0}}, {"line": "Ru 3d5/2", "atom": "Ru10", "which_is": "surface Ru bonded to 9 Ru, and to C of the species", "atoms_like_it_with_itself": 1, "bond_lengths_ang": {"Ru": "2.62 to 2.78", "species C": [2.26]}, "height_over_the_clean_face's_outermost_heavy_atom_ang": 0.1, "binding_energy_eV": {"r²SCAN": 279.55, "RPBE": 279.58, "PBEsol": 279.6}, "shifts": [{"from": "the substrate's own line", "eV": {"r²SCAN": -0.45, "RPBE": -0.42, "PBEsol": -0.4}, "initial-state_part_in_r²SCAN_eV": -0.37, "final-state_part_in_r²SCAN_eV": -0.08}], "in_r²SCAN": {"bader_charge_without_and_with_the_hole_e": [0.06, -0.23], "correction_for_the_hole's_images_already_included_eV": 0.0}}, {"line": "Ru 3d5/2", "atom": "Ru11", "which_is": "surface Ru bonded to 9 Ru, and to O of the species", "atoms_like_it_with_itself": 2, "bond_lengths_ang": {"Ru": "2.61 to 2.75", "species O": [2.31]}, "height_over_the_clean_face's_outermost_heavy_atom_ang": 0.1, "binding_energy_eV": {"r²SCAN": 279.72, "RPBE": 279.72, "PBEsol": 279.75}, "shifts": [{"from": "the substrate's own line", "eV": {"r²SCAN": -0.28, "RPBE": -0.28, "PBEsol": -0.24}, "initial-state_part_in_r²SCAN_eV": -0.2, "final-state_part_in_r²SCAN_eV": -0.08}], "in_r²SCAN": {"bader_charge_without_and_with_the_hole_e": [0.11, -0.17], "range_of_the_like_atoms'_initial-state_shifts_from_this_one_eV": [0.0, 0.16], "correction_for_the_hole's_images_already_included_eV": 0.0}}], "agreement_of_the_functionals": {"shifts_whose_sign_they_agree_on": 11, "shifts_whose_sign_they_disagree_on": 0, "their_mean_span": "0.15 eV, or 17% of the shifts' mean size"}, "clean_face's_top_atoms'_binding_energies_in_r²SCAN_eV": ["Ru bonded to 9 Ru, 0.0 Å deep: 279.65", "Ru bonded to 12 Ru, 2.0 Å deep: 280.16"], "structure": {"about": "In Å, with z along the outward normal. The atoms with lines are numbered, and the rest of the species and the slab's nearest atoms follow.", "cell_ang": [[13.485, 0.0, 0.0], [-6.743, 11.678, 0.0], [0.0, 0.0, 22.0]], "atoms": ["O1 0.00 0.00 0.00", "C2 -0.45 -1.30 0.15", "O3 2.40 -0.51 0.24", "C4 0.66 -2.26 0.16", "C5 -2.56 -0.26 0.99", "C6 -1.54 -1.36 1.25", "C7 3.01 -2.67 1.13", "Ru8 1.68 -2.30 -1.88", "Ru9 4.39 -2.24 -1.97", "Ru10 -1.03 -2.16 -1.86", "Ru11 2.98 0.09 -1.91", "C -0.85 -1.05 2.59", "C -2.24 -2.71 1.35", "C 2.07 -1.90 0.19", "C 4.46 -2.24 0.89", "C 2.92 -4.18 0.99", "C 2.64 -2.30 2.58", "H -0.21 -1.88 2.90", "H -1.60 -0.91 3.37", "H -0.25 -0.15 2.52", "H -3.08 -0.44 0.01", "H -2.11 0.73 0.98", "H -3.36 -0.28 1.72", "H -1.54 -3.54 1.46", "H -2.85 -2.91 0.46", "H -2.90 -2.72 2.22", "H 0.43 -3.24 0.56", "H 1.48 -0.07 0.26", "H 4.58 -1.16 0.90", "H 5.12 -2.68 1.64", "H 4.87 -2.67 -0.06", "H 3.48 -4.67 1.79", "H 1.90 -4.57 1.01", "H 3.43 -4.55 0.07", "H 3.40 -2.68 3.27", "H 1.68 -2.74 2.85", "H 2.58 -1.21 2.70", "Ru 0.23 0.16 -2.01", "Ru 3.00 -4.61 -1.96", "Ru -2.45 0.13 -1.97", "Ru 5.69 -1.45 -4.02", "Ru 4.34 -3.79 -4.02", "Ru 2.99 -1.46 -4.01", "Ru 4.33 0.88 -4.00", "Ru 1.65 0.88 -4.01", "Ru 1.63 -3.79 -4.03", "Ru -2.38 -1.47 -4.00", "Ru 0.29 -1.47 -4.04", "Ru -3.76 -2.26 -1.97", "Ru 7.08 -2.23 -1.98", "Ru 0.28 -4.61 -1.98", "Ru 5.70 0.12 -1.97", "Ru 5.72 -4.59 -1.98", "Ru -1.05 -3.78 -4.04", "Ru 4.34 2.44 -1.96", "Ru 1.66 2.48 -1.98", "Ru -2.39 -4.57 -1.97", "Ru 8.34 0.11 -1.98", "Ru -2.40 4.76 -1.97", "Ru -1.07 2.48 -1.99", "Ru -3.77 2.46 -1.97"]}, "run_times": ["the ground state of a slab in VASP, in PBEsol and then RPBE and then r²SCAN (133 atoms): 3,412 s on 16 vCPUs (AMD EPYC).", "a core hole of a slab in VASP, in PBEsol and then RPBE and then r²SCAN, 11 runs (133 atoms): 3,061 to 10,424 s each on 16 vCPUs (AMD EPYC, Intel Xeon)."]}